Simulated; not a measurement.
{"formula": "LiGaAs2O7", "space_group": "C2", "property": "electronic permittivity and Born charges", "method": {"name": "HSE06 perturbation theory, with the ions held, on the structure from r²SCAN", "program": "dft", "known_error": "In our tests of HSE06 on 19 crystals without moments, the electronic permittivity was typically 2% from the measured one, and at worst 35% too low."}, "notes": ["The indices and the reflectance, at normal incidence, hold well below the gap and above the vibrations, and the polarisability is by Clausius and Mossotti's relation. A single permittivity is a mean over directions, and the single index and the reflectance follow from the mean electronic permittivity. The principal indices are listed lowest first, and the birefringence is their spread.", "Tensors have x along a and y in the plane of a and b, and a Born tensor is that of the atom at its site's listed position, with a row for each direction of the field. An element's sites are numbered in the structure's order.", "The structure's stability wasn't tested in HSE06.", "The remaining notes are on the crystal's structure and ground state.", "The gap in r²SCAN is typically 20 to 30% too narrow, by our tests."], "caution": "Some of these results are doubtful; see the notes after them.", "values": {"electronic_permittivity": 3.12, "refractive_index": 1.77, "principal_refractive_indices": [1.759, 1.764, 1.776], "birefringence": 0.017, "reflectance_below_the_gap": 0.077, "electronic_polarisability_Å3_per_formula_unit": 12.3, "electronic_permittivity_tensor": [[3.14, 0, -0.02], [0, 3.1, 0], [-0.02, 0, 3.13]], "born_charges_e": [{"site": "Li", "mean": 1.2, "tensor": [[1.09, 0, 0.09], [0, 1.3, 0], [0.18, 0, 1.22]]}, {"site": "Ga", "mean": 3.68, "tensor": [[3.51, 0, 0.18], [0, 3.57, 0], [-0.22, 0, 3.96]]}, {"site": "As", "mean": 3.8, "tensor": [[4.25, -0.1, -0.19], [0.32, 3.62, 0.28], [0, 0.26, 3.52]]}, {"site": "O1", "mean": -1.87, "tensor": [[-3.27, 0, 0.63], [0, -1.15, 0], [0.59, 0, -1.19]]}, {"site": "O2", "mean": -1.78, "tensor": [[-1.68, 0.07, -0.53], [0.13, -1.46, 0.22], [-0.43, 0.24, -2.21]]}, {"site": "O3", "mean": -1.79, "tensor": [[-1.29, -0.27, -0.18], [-0.37, -2.46, -0.71], [-0.22, -0.76, -1.64]]}, {"site": "O4", "mean": -1.73, "tensor": [[-1.94, 0.29, 0.45], [0.33, -1.57, -0.41], [0.37, -0.41, -1.67]]}]}, "structure": {"cell": {"a": 6.654, "b": 8.191, "c": 4.703, "beta": 104.17}, "sites": [["Li", "2a", 0, 0, 0], ["Ga", "2a", 0, 0.3752, 0], ["As", "4c", 0.2151, 0.7152, 0.4065], ["O", "2b", 0, 0.8014, 0.5], ["O", "4c", 0.1067, 0.1946, 0.2736], ["O", "4c", 0.1631, 0.5308, 0.2633], ["O", "4c", 0.25, 0.3578, 0.8336]], "relaxed_in": "r²SCAN", "starting_structure": "a calculated one from the Materials Project"}, "ground_state": {"method": "r²SCAN", "program": "dft", "energy_above_hull_meV_per_atom": 0, "magnetic_order": "none"}, "notes_on_the_results": {"notes": ["Those differ slightly, which adds to the error of any difference between the runs, and can by itself fail a check.", "The field's first k-mesh was too coarse, so HSE06's response is from a finer one."]}, "run_times": {"this_property": ["HSE06 single point (11 atoms, 24 k-points): 7 s on 16 vCPUs (AMD EPYC).", "HSE06 DFPT permittivity and Born charges with their ground state (11 atoms, 24 k-points): 3.7 min on 16 vCPUs (AMD EPYC).", "HSE06 DFPT permittivity and Born charges with their ground state (11 atoms, 80 k-points, further k-points of its own for the field's response): 62 s on 16 vCPUs (AMD EPYC).", "Together these used 78 vCPU-minutes."]}}